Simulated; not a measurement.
{"formula": "CaYAuTe3", "space_group": "Cmcm", "property": "orbital make-up of the electronic states", "method": {"name": "r²SCAN+rVV10, with Löwdin's projections of the states", "program": "our DFT code", "known_error": "In our tests on 61 crystals, our DFT code and VASP agreed within 0.05 eV on a centre and 1 point on a share nine times in ten, but another choice of orbitals often changes a share by 10 to 60% of itself, and typically moves a centre by 0.1 eV, or by 0.3 for an early metal's d and 0.7 for a metal's p."}, "notes": ["Our DFT code projects the states on free atoms' orbitals, made orthogonal by Löwdin's method, and our own script averages over energy, so counts and shares are approximate.", "A shell's centre is the mean energy of the middle 80% of its filled states, over all its element's atoms, and its marks are the means around their 10% and 90% points. Its count includes its share of the bonds, so a formally empty shell has one too.", "Energies are from the valence-band top, and states are counted down to −12 eV, or −17 for Y 4d, Te 5s and Te 5p. A shell may have gaps between its marks, so its centre is a mean and needn't be a level. Weight in a distant band can pull a mark far out, and the centre too.", "The shares of the highest filled and the lowest empty state are means over any states that are degenerate with them. Those within 0.3 eV can differ, since a flatter band nearby can outweigh that state.", "The rest of the states lies in shells that aren't named, such as most elements' outer s, or in no orbital, as between the atoms. Most metals' empty p shells aren't projected on, so their neighbours' counts and shares take in part of that weight.", "The empty d shell of Ca is projected on for the shares, and not for the counts.", "The d shells of Ca and Y are wide enough to take in part of the neighbours' states, so their weight in the filled states can be too high.", "These states are calculated without spin–orbit coupling, which would split Au 5d and Te 5p.", "The remaining notes are on the crystal's structure and ground state.", "Without spin–orbit coupling, a narrow gap in r²SCAN+rVV10 of a compound of Sb, Te, Hg or Tl can be too wide as well as too narrow.", "With spin–orbit coupling a gap in r²SCAN+rVV10 is usually too narrow, so it needn't be nearer the real one than the gap without."], "structure": {"cell": {"a": 4.254, "b": 14.389, "c": 11.301}, "sites": [["Ca", "4c", 0, 0.2287, 0.25], ["Y", "4a", 0, 0, 0], ["Au", "4c", 0, 0.5304, 0.25], ["Te", "4c", 0, 0.9028, 0.25], ["Te", "8f", 0, 0.3523, 0.5593]], "relaxed_in": "r²SCAN+rVV10", "starting_structure": "a calculated one from the Alexandria database"}, "values": {"filled_shells": {"Y 4d": {"electrons_per_atom": 2.0, "centre_eV": null, "lower_mark_eV": null, "upper_mark_eV": -1.2}, "Au 5d": {"electrons_per_atom": 9.8, "centre_eV": -4.51, "lower_mark_eV": -5.3, "upper_mark_eV": -2.1}, "Te 5s": {"electrons_per_atom": 1.8, "centre_eV": -11.42, "lower_mark_eV": -11.9, "upper_mark_eV": -8.6}, "Te 5p": {"electrons_per_atom": 4.8, "centre_eV": -2.85, "lower_mark_eV": -5.2, "upper_mark_eV": -1.0}}, "shares_within_0.3_eV_of_the_valence_band_top_percent": {"Te 5p": 77, "Au 5d": 13, "Ca 3d": 4, "Y 4d": 3, "the rest": 2}, "shares_within_0.3_eV_of_the_conduction_band_bottom_percent": {"Y 4d": 63, "Ca 3d": 16, "Te 5p": 8, "Au 5d": 2, "Te 5s": 1, "the rest": 10}, "shares_of_the_highest_filled_state_percent": {"Te 5p": 84, "Au 5d": 12, "Ca 3d": 2, "the rest": 2}, "shares_of_the_lowest_empty_state_percent": {"Y 4d": 62, "Ca 3d": 21, "Te 5p": 4, "Au 5d": 3, "Te 5s": 1, "the rest": 9}}, "ground_state": {"method": "r²SCAN+rVV10", "program": "our DFT code", "energy_above_hull_meV_per_atom": 51, "magnetic_order": "none"}, "notes_on_the_results": {"notes": ["Part of Y 4d lies far down, among the s bands, which pull its lower mark down to −9.4 eV, and can pull its centre too, which comes out at −3.23 eV, so neither is given as a value."]}, "run_times": {"this_property": ["Our DFT code, r²SCAN+rVV10 single point with density of states, 2 runs (12 atoms, 147 k-points, 980-point k-mesh for the density of states): 41 to 50 s each on 16 vCPUs (AMD EPYC).", "Of these, the runs added for the analysis of the shells (methods run: r²SCAN+rVV10) used 11 vCPU-minutes.", "Of these, the runs added for the analysis of the band edges (methods run: r²SCAN+rVV10) used 13 vCPU-minutes.", "A calculation may also rest on runs that weren't added for it."]}}